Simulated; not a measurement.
{"formula": "Ag2AlF5", "space_group": "Cmcm", "property": "relaxed structure and formation energy", "method": {"name": "r²SCAN", "program": "dft", "known_error": "On oxides and halides in our tests, it missed measured formation enthalpies by 0.07 eV per atom and volumes by 1% on average. Its competing phases and elements may have used one too. Put on one zero, their energies agreed within 0.13 meV per atom in nine of ten, but about one magnetic run in fifty ended in another state."}, "notes": ["The hull is built from a list of measured and predicted phases of these elements, in the same method. Most of those were relaxed by a learned potential and then loosely by DFT, which in a few left the potential's cell as it was.", "In our tests the cohesive energies of 22 transition metals missed by 0.4 eV per atom on average, and a compound carries its elements' errors in proportion.", "A label such as F1 counts that element's sites, in the structure's order.", "The formation energy is relative to fcc Ag, fcc Al and F₂ molecules.", "r²SCAN puts Cu's and Ag's filled d levels too high, so such a compound's gap is typically 1 to 2 eV too narrow, and can close."], "caution": "Some of these results are doubtful; see the notes after them.", "structure": {"cell": {"a": 9.39, "b": 6.081, "c": 7.187}, "sites": [["Ag", "8g", 0.1494, 0.5308, 0.25], ["Al", "4a", 0, 0, 0], ["F", "4c", 0, 0.9416, 0.25], ["F", "8e", 0.1915, 0, 0], ["F", "8f", 0, 0.2896, 0.0396]], "relaxed_in": "r²SCAN", "before_relaxation": {"source": "a calculated one, made by putting other elements into a structure from the Materials Project or the Crystallography Open Database and relaxing it with the learned potential PET-OMat", "space_group": "Cmcm", "cell": {"a": 8.601, "b": 8.267, "c": 7.295}, "sites": [["Ag", "8g", 0.1792, 0.3494, 0.25], ["Al", "4a", 0, 0, 0], ["F", "4c", 0, 0.9537, 0.25], ["F", "8e", 0.2121, 0, 0], ["F", "8f", 0, 0.2155, 0.0451]]}}, "values": {"formation_energy_eV_per_atom": -2.512, "energy_above_hull_meV_per_atom": 33, "cohesive_energy_eV_per_atom": 4.23, "band_gap_eV": 2.15, "gap_is_direct": false, "least_direct_gap_eV": 2.18, "density_g_per_cm3": 5.47, "volume_Å3_per_atom": 12.82, "magnetic_order": "none", "dimensions_of_bonding": 3, "is_polar": false, "nearest_neighbours_Å": {"Al–F": 1.78, "Ag–F": 2.34}, "neighbours": {"Ag": "7 F at 2.34 to 2.86 Å and 1 Ag at 2.81 Å [3 more F at 3.34 to 3.39 Å]", "Al": "6 F (2 at 1.78, 2 at 1.80 and 2 at 1.83 Å) [AlF₆ octahedron]", "F1": "2 Al at 1.83 Å (158° apart) and 2 Ag at 2.86 Å", "F2": "1 Al at 1.80 Å and 2 Ag at 2.34 Å", "F3": "1 Al at 1.78 Å and 4 Ag (2 at 2.53 and 2 at 2.74 Å)"}, "shortest_distances_of_other_pairs_Å": {"Al–Al": 3.59, "Ag–Al": 3.65}, "lowest_mixture_of_other_formulas": [{"formula": "Ag3AlF6", "space_group": "C2/m", "share_of_atoms": 0.833, "formation_energy_eV_per_atom": -2.267, "structure_is_from": "OQMD"}, {"formula": "AlF3", "space_group": "R-3c", "share_of_atoms": 0.167, "formation_energy_eV_per_atom": -3.87, "structure_is_from": "the Materials Project"}], "energy_above_that_mixture_meV_per_atom": 22}, "notes_on_the_results": {"notes": ["DFT reaches this structure both by itself and after a learned potential has taken the relaxation's first steps. No distortion of lower symmetry was looked for, except any that an order of spins or orbitals brings, so the crystal may be unstable against one.", "The crystal's relaxation moved far from the starting structure.", "Through its 7 F, Ag shares faces with 3 Ag, edges with 2 Ag and 2 Al, and corners with 4 Al. Through its 6 F, Al shares edges with 4 Ag, and corners with 8 Ag and 2 Al (Al–F–Al 158°).", "The crystal lies 33 meV per atom above another structure of this formula, one from Alexandria in space group Immm. That structure has a formation energy of −2.545 eV per atom and 12.9 Å³ per atom, and is listed with 8 atoms in its primitive cell. On its own mesh of k-points, that structure's gap is 2.0 eV in r²SCAN.", "No moments survive from a start with parallel spins.", "The band gap is indirect, from the zone-boundary point k = (0.5, 0.5, 0) to Γ. The least direct gap lies at Γ. Here k is in the reciprocal axes of the conventional cell."]}, "run_times": {"relaxation_and_ground_state": ["r²SCAN single point, 2 runs (16 atoms, spin-polarised): 12 s (48 k-points) and 30 s (32 k-points) on 4 vCPUs.", "r²SCAN relaxation, 5 runs (16 atoms): from 11 s (45 k-points, 5 steps) to 42 s (48 k-points, 10 steps) on 4 vCPUs, summing to 1.7 min.", "r²SCAN single point with band energies, 2 runs (16 atoms, 48 k-points): 7 s (bands at 11 k-points) and 15 s (bands at 64 k-points) on 4 vCPUs (Intel Xeon Platinum 8488C).", "Together these used 11 vCPU-minutes."]}}